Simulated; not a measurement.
{"reaction": "[Ca(C₂H₆O₇P₂)(H₂O)₅] + H₂O ⇌ [Ca(C₂H₅O₇P₂)(H₂O)₆]⁻ + H⁺", "what": "Loss of a proton from Ca(II) with 1 × 1-hydroxyethane-1,1-diphosphonate, at a net charge of 0", "ligand": {"name": "1-hydroxyethane-1,1-diphosphonate", "as_a_neutral_molecule": "C₂H₈O₇P₂", "SMILES_without_its_movable_protons,_and_with_its_donors_numbered": "[O-:1]P([O-:2])(=[O:3])C(C)([O-:7])P([O-:4])([O-:5])=[O:6]"}, "about": "An equilibrium in water at 25 °C and infinite dilution, of the sort that decides what wet etches, cleans and polishes dissolve and keep in solution. A complex here has one central atom, and is given in its lowest form found, with whatever number of bound waters that has. Ions and ligands are crossed to fill series, so many of these species would really precipitate, polymerise or react further, or form too slowly to be seen, and none of that is considered.", "series": ["Loss of a proton from M(II) with 1 × 1-hydroxyethane-1,1-diphosphonate, at a net charge of 0", "Loss of a proton from Ca(II) with 1 × L, at a net charge of 0", "Loss of a proton from Ca(II) with n × 1-hydroxyethane-1,1-diphosphonate, at a net charge of +2 − 2n", "Loss of a proton from Ca(II) with 1 × 1-hydroxyethane-1,1-diphosphonate, at a net charge of q"], "method": {"solvent": "There are two models of the water, both inside a continuum. The fuller one gives each solute 12 explicit outer waters, beyond any that are bound to its centre. The other has no outer waters. The continuum has no hydrogen bonds, and hydrates small or highly charged ions too weakly, so without outer waters a reaction that neutralises charge is often too favourable by many powers of ten.", "structures": "The learned potential OrbMol-v2, with a cheap continuum and corrections from DFT, searched the number of bound waters, the donors, the protons' places, the shape and the conformation. The lowest forms were then relaxed in B3LYP-D4 by PySCF, in C-PCM water with SMD's radii, with def2-SVP on H to F, def2-TZVP on heavier atoms (less the main groups' f functions), and diffuse functions on N, chalcogens and halogens. They were ranked by their free energy in ωB97M-V, the main method, less 8 kJ/mol for each bound water, which is our estimate of its gain from outer waters. The lowest was given outer waters, as were any close second and any likely form with one or two more bound waters, which may last only among outer ones. The lowest of those was then taken, by that method and the potential's vibrations, or by DFT's own where those were in doubt. It's used in every method. The model with no outer waters uses the form from which that cluster was begun, which needn't be its own lowest. Except under its clusters, a species is described below as it is with no outer waters.", "outer_waters": "The learned potential searched about 250 arrangements of the outer waters on that form, and B3LYP-D4 relaxed the whole of the likeliest cluster in which the solute keeps its protons and ligands. Its vibrations are from one-sided differences of DFT's forces, less the potential's estimate of their anharmonic error. A solute X has the chemical potential of X(H₂O)₁₂, less that of (H₂O)₁₂ at a twelfth of the liquid's concentration. One minimum so stands for the liquid's many arrangements. Bound waters may come off as it relaxes, which leaves more than 12 outer ones, and those further ones are subtracted at water's own chemical potential. The solute's conformation isn't searched again among the waters, so it may keep an inner hydrogen bond that they would really open. A free ligand, or an ion with only water's ligands, usually has the mean of two or three independent searches. Any CCSD(T) value with outer waters is ωB97M-V's, plus what CCSD(T) changes in the reaction without them, in which each proton is for this counted as H₃O⁺ less H₂O. There is none if a species has another form among the waters.", "free_energies": "All methods share the terms for nuclear motion: a rigid rotor with B3LYP-D4's unscaled harmonic vibrations, from differences of its forces, with Grimme's free-rotor entropy for modes under about 100 cm⁻¹. Small imaginary wavenumbers, which waters' nearly free turns often give, count as real. The terms include the spin's multiplicity and the symmetry number, which for a complex and its clusters is that of its donors on the nearest ideal polyhedron, halved if it's chiral and its ligand isn't. A linear complex has the whole molecule's, if that is larger. Other forms, conformers and orbital degeneracy aren't counted. Solutes are at 1 mol/L, and water is the pure liquid.", "energies": "Final energies are single points by PySCF, in the def2-TZVPD basis with density fitting, in SMD's continuum of water at 25 °C, with SMD18's radii for Br and I and at least 2 Å for each metal. Elements past Kr have def2's scalar-relativistic core potentials, and there is no other relativity, no spin–orbit coupling and no counterpoise correction. The second continuum is C-PCM, with 1.2 times the van der Waals radii (1.32 Å for H, and at least 2.4 Å for metals) and no surface tensions. The values in a vacuum are on the same structures. There most ions with two or more negative charges don't bind their last electrons, which only the basis holds in.", "water": "With outer waters, a water molecule's chemical potential is the step from (H₂O)₁₂ to (H₂O)₁₃, by the means of about 16 searches of each. Without them, it's that of one molecule in the continuum, at 55.34 mol/L.", "protons": "With outer waters, the proton's chemical potential is calculated, as the step from (H₂O)₁₂ to H⁺(H₂O)₁₂. Without them it isn't calculated: its hydration free energy is −1112.5 kJ/mol, which Tissandier and colleagues derived from measurements (as given by Kelly, Cramer and Truhlar, J. Phys. Chem. B 111, 408).", "properties": "Charges, spins and Wiberg's bond orders are of ωB97M-V's orbitals in SMD, in intrinsic atomic orbitals that are built on the free atoms' Hartree–Fock orbitals. The frontier levels are that calculation's too, where the lowest empty one is often a diffuse state, and the dipole is about the centre of mass.", "tests": "Of 464 species that were searched again with twice the starts, 13 came out over 14 kJ/mol lower with outer waters, which is 2.5 powers of ten in a constant, and 13 as much higher. The largest fall was 25 kJ/mol. Of 925 searches of outer waters on ions that had several, 1 ended over 25 kJ/mol above their middle one, or the lower of two. Such a stray is left out, but wouldn't be noticed in a complex with a ligand, which nearly always has only one. In 189 reactions with no outer waters, ωB97M-V/def2-QZVPPD was 2.9 kJ/mol from the main method on average (4.2% of their free energies' mean size). In 189 reactions with no outer waters, ωB97M-V by Psi4 was 0.9 kJ/mol from the main method on average (1.3% of their free energies' mean size).", "runs": "The runs below include those on rival forms, whose warnings needn't apply to the forms that are used."}, "results": [{"model": "with 12 outer waters", "equation": "[Ca(C₂H₆O₇P₂)(H₂O)₅] + H₂O ⇌ [Ca(C₂H₅O₇P₂)(H₂O)₆]⁻ + H⁺", "known_error": "Against 183 pKa values of complexes and oxoacids that were measured, or follow from measured constants, ωB97M-V's values with 12 outer waters were 1.6 powers of ten off on average (26% of their mean size), with a mean error of −0.3. The other methods' average misses were: PBE0-D3(BJ) 2.2, r²SCAN-D4 2.6, CCSD(T) 2.1 (on 81). Between like-charged cases that differ only in the ion or the ligand, the 1548 changes were off by 55% of their measured mean size, and 90% of the 1221 of a power of ten or more had the right sign. Within one oxidation state, the 563 changes were off by 80% of their measured mean size, and 85% of the 362 of a power of ten or more had the right sign. The check of ωB97M-V, whose marks were 2 powers of ten, 50% and 85%, was missed. For the 50 with this case's charges, the mean error was −1.0, with a standard deviation of 2.2. For the 6 with this ion, the mean error was −1.4, with a standard deviation of 2.6. For the 4 with this ligand, the mean error was +0.4.", "scatter": "Independent searches of one solute's outer waters scatter by about 6 kJ/mol, which here is a standard deviation of about 1.4 in the value.", "pKa": {"ωB97M-V": 5.7, "PBE0-D3(BJ)": 4.6, "r²SCAN-D4": 3.4}, "agreement": "The 3 methods agree in sign, and span 2.3, or 40% of ωB97M-V's value. They share the structures and the model of the water, whose errors aren't in that spread."}, {"model": "with no outer waters", "equation": "[Ca(C₂H₆O₇P₂)(H₂O)₅] + H₂O ⇌ [Ca(C₂H₅O₇P₂)(H₂O)₆]⁻ + H⁺", "known_error": "Against 184 pKa values of complexes and oxoacids that were measured, or follow from measured constants, ωB97M-V's values with no outer waters were 3.7 powers of ten off on average (61% of their mean size), with a mean error of −1.6. The other methods' average misses were: PBE0-D3(BJ) 3.7, r²SCAN-D4 3.6, LC-ωPBE-D3(BJ) 3.8, CCSD(T) 4.3 (on 98). Between like-charged cases that differ only in the ion or the ligand, the 1583 changes were off by 91% of their measured mean size, and 87% of the 1256 of a power of ten or more had the right sign. Within one oxidation state, the 564 changes were off by 118% of their measured mean size, and 85% of the 363 of a power of ten or more had the right sign. The check of ωB97M-V, whose marks were 2 powers of ten, 50% and 85%, was missed. For the 51 with this case's charges, the mean error was −1.4, with a standard deviation of 3.9. For the 6 with this ion, the mean error was −0.5, with a standard deviation of 2.7. For the 4 with this ligand, the mean error was +0.4.", "pKa": {"ωB97M-V": 9.0, "PBE0-D3(BJ)": 11.0, "r²SCAN-D4": 9.4, "LC-ωPBE-D3(BJ)": 12.0}, "agreement": "The 4 methods agree in sign, and span 3.0, or 33% of ωB97M-V's value. They share the structures and the model of the water, whose errors aren't in that spread.", "in_another_continuum": {"ωB97M-V in C-PCM": 10.7}}], "free_energy's_parts_kJ_per_mol": {"ωB97M-V energy in a vacuum": 1347.8, "ωB97M-V SMD solvation": -161.5, "the protons' cited hydration": -1112.5, "B3LYP-D4 nuclear motion, with spin and symmetry": -22.3, "total with no outer waters": 51.5, "ωB97M-V change to the model with outer waters": -19.2, "total with 12 outer waters": 32.3}, "species": [{"species": "[Ca(C₂H₆O₇P₂)(H₂O)₅]", "spin": "singlet", "coordination_number": 7, "shape": "capped trigonal prismatic", "opposite_each_other": ["H₂O and phosphoryl O of C₂H₆O₇P₂"], "bonds_to_the_centre": [{"donor": "phosphoryl O of C₂H₆O₇P₂", "B3LYP-D4_lengths_Å": [2.303, 2.372], "ωB97M-V_bond_orders": [0.08, 0.07]}, {"donor": "H₂O", "B3LYP-D4_lengths_Å": [2.411, 2.441, 2.442, 2.471, 2.51], "ωB97M-V_bond_orders": [0.06, 0.06, 0.06, 0.06, 0.05]}], "ωB97M-V_charges_e": {"Ca": 1.75, "C₂H₆O₇P₂": -1.89, "H₂O, on average": 0.03}, "the_ligands'_movable_protons_are_on": {"phosphoryl O": 2, "alcohol O": 1}, "most_positive_proton": {"on": "O", "ωB97M-V_charge_e": 0.432, "B3LYP-D4_bond_length_Å": 0.973}, "ωB97M-V_levels_eV": {"highest filled": -9.408, "lowest empty": 0.457}, "ωB97M-V_dipole_D": 30.0, "ωB97M-V_SMD_solvation_energy_kJ_per_mol": -370.9, "B3LYP-D4_zero_point_energy_kJ_per_mol": 598.3, "symmetry_number": 1, "searched": {"relaxations by the learned potential": 308, "constitutions ranked by DFT": 32, "forms that DFT began to relax": 9}, "other_forms": [{"form": "[Ca(C₂H₆O₇P₂)(H₂O)₆]", "spin": "singlet", "shape": "dodecahedral", "donors": {"phosphoryl O of C₂H₆O₇P₂": 2, "H₂O": 6}, "the_ligands'_movable_protons_are_on": {"phosphoryl O": 2, "alcohol O": 1}, "free_energy_above_it_with_no_outer_waters_kJ_per_mol": {"ωB97M-V": 4.6, "PBE0-D3(BJ)": 7.0, "r²SCAN-D4": 3.7, "LC-ωPBE-D3(BJ)": 8.2}}, {"form": "[Ca(C₂H₆O₇P₂)(H₂O)₄]", "spin": "singlet", "shape": "octahedral", "donors": {"phosphoryl O of C₂H₆O₇P₂": 2, "H₂O": 4}, "the_ligands'_movable_protons_are_on": {"phosphoryl O": 2, "alcohol O": 1}, "free_energy_above_it_with_no_outer_waters_kJ_per_mol": {"ωB97M-V": 15.3, "PBE0-D3(BJ)": 11.9, "r²SCAN-D4": 17.8, "LC-ωPBE-D3(BJ)": 11.5}}], "B3LYP-D4_harmonic_wavenumbers_cm⁻¹": "21 37 57 69 80 82 100 111 114 116 120 134 139 155 163 164 167 172 182 187 191 200 207 218 221 228 233 245 250 264 271 277 282 289 290 301 311 343 363 371 381 396 398 417 447 447 470 493 505 517 536 620 658 663 749 789 821 841 932 984 1044 1058 1092 1113 1134 1146 1172 1215 1372 1389 1433 1445 1578 1578 1580 1598 1598 3044 3129 3146 3373 3452 3515 3748 3761 3769 3770 3773 3820 3837 3847 3849 3853", "B3LYP-D4_atoms_Å": "Ca 0.000 0.000 0.000; O 1.232 -0.201 1.935; P 1.091 -0.119 3.442; O 1.353 1.399 3.926; O 1.967 -1.016 4.258; C -0.711 -0.388 3.835; C -0.963 -0.249 5.336; O -1.075 -1.721 3.460; P -1.709 0.837 2.861; O -1.847 0.318 1.453; O -3.157 0.914 3.560; O -1.085 2.205 3.024; H -2.008 -0.505 5.564; H -0.305 -0.932 5.893; H -0.772 0.776 5.679; O -0.770 -2.287 0.689; O 1.074 1.121 -1.884; O -1.773 -0.154 -1.626; O 1.548 -1.572 -1.047; O 0.200 2.397 0.568; H 0.609 1.977 3.619; H -0.953 -1.860 2.496; H -3.719 0.137 3.396; H -1.647 -2.577 0.390; H -0.193 -3.056 0.559; H 0.948 2.060 -2.090; H 1.290 0.698 -2.728; H -1.651 -0.239 -2.584; H -2.643 -0.539 -1.440; H 1.777 -2.418 -0.634; H 2.367 -1.263 -1.465; H -0.253 2.537 1.432; H -0.144 3.083 -0.023", "forms_compared_with_outer_waters": {"about": "Each is from its own search, and as DFT left it. Their free energies are by ωB97M-V and the learned potential's vibrations, and are unsure by about 10 kJ/mol. ", "forms": [{"form": "[Ca(C₂H₆O₇P₂)(H₂O)₅]", "spin": "singlet", "shape": "capped trigonal prismatic", "donors": {"phosphoryl O of C₂H₆O₇P₂": 2, "H₂O": 5}, "the_ligands'_movable_protons_are_on": {"phosphoryl O": 2, "alcohol O": 1}, "free_energy_kJ_per_mol": 0}, {"form": "[Ca(C₂H₆O₇P₂)(H₂O)₆]", "spin": "singlet", "shape": "dodecahedral", "donors": {"phosphoryl O of C₂H₆O₇P₂": 2, "H₂O": 6}, "the_ligands'_movable_protons_are_on": {"phosphoryl O": 2, "alcohol O": 1}, "free_energy_kJ_per_mol": 14}]}, "its_clusters_with_outer_waters": [{"hydrogen_bonds_given_to_the_outer_waters": 8, "hydrogen_bonds_taken_from_them": 9, "ωB97M-V_charge_on_them_e": -0.03, "B3LYP-D4_bonds_to_the_centre_Å": {"phosphoryl O of C₂H₆O₇P₂": [2.31, 2.32], "H₂O": [2.413, 2.468, 2.476, 2.498, 2.536]}, "ωB97M-V_chemical_potential_less_that_with_no_outer_waters_kJ_per_mol": -29.1}], "the_first_cluster's_B3LYP-D4_atoms_Å": "Ca 0.000 0.000 0.000; O 1.187 -0.284 1.973; P 0.944 -0.343 3.460; O 1.226 1.086 4.143; O 1.756 -1.362 4.216; C -0.874 -0.610 3.748; C -1.198 -0.577 5.242; O -1.237 -1.906 3.261; P -1.810 0.715 2.840; O -1.824 0.363 1.369; O -3.315 0.670 3.378; O -1.196 2.049 3.203; H -2.254 -0.840 5.395; H -0.574 -1.306 5.778; H -1.020 0.418 5.669; O -0.586 -2.314 0.656; O 0.329 1.518 -1.917; O -1.836 -0.600 -1.584; O 1.654 -1.254 -1.230; O 0.412 2.361 0.828; H 0.518 1.728 3.895; H -0.959 -2.029 2.317; H -3.755 -0.185 3.082; H -1.423 -2.692 0.320; H 0.144 -2.959 0.510; H -0.303 2.265 -1.810; H 0.136 1.140 -2.788; H -1.364 -1.002 -2.357; H -2.338 0.154 -1.930; H 1.877 -2.090 -0.758; H 2.494 -0.731 -1.320; H 0.015 2.407 1.721; H -0.126 2.973 0.285; O 3.807 0.371 -1.319; H 3.899 0.812 -2.177; H 3.565 1.091 -0.682; O -2.276 4.268 1.918; H -1.985 4.143 0.996; H -1.854 3.521 2.406; O 2.984 -3.275 2.736; H 2.547 -2.566 3.275; H 3.910 -2.997 2.662; O -4.710 2.913 1.914; H -3.917 3.500 1.939; H -4.446 2.158 2.471; O 1.817 -3.538 0.306; H 2.020 -4.425 -0.026; H 2.274 -3.459 1.187; O 2.400 -1.058 6.853; H 2.147 -1.180 5.906; H 2.256 -1.926 7.258; O -1.476 3.430 -0.929; H -2.279 2.854 -0.798; H -1.762 4.186 -1.464; O -3.493 1.715 -0.350; H -4.077 2.177 0.291; H -2.933 1.158 0.241; O -3.299 -2.368 -0.068; H -3.840 -2.962 -0.608; H -2.917 -1.708 -0.694; O 3.148 2.274 0.541; H 3.475 3.156 0.306; H 2.175 2.384 0.663; O -4.008 -1.792 2.599; H -3.885 -1.908 1.629; H -3.145 -2.086 2.961; O -0.100 -1.765 -3.327; H 0.648 -1.606 -2.705; H 0.129 -1.280 -4.133"}, {"species": "[Ca(C₂H₅O₇P₂)(H₂O)₆]⁻", "spin": "singlet", "coordination_number": 7, "shape": "distorted capped trigonal prismatic", "opposite_each_other": ["H₂O and phosphoryl O of C₂H₅O₇P₂"], "bonds_to_the_centre": [{"donor": "phosphoryl O of C₂H₅O₇P₂", "B3LYP-D4_lengths_Å": [2.274], "ωB97M-V_bond_orders": [0.09]}, {"donor": "H₂O", "B3LYP-D4_lengths_Å": [2.439, 2.443, 2.449, 2.45, 2.471, 2.474], "ωB97M-V_bond_orders": [0.06, 0.06, 0.06, 0.06, 0.05, 0.05]}], "ωB97M-V_charges_e": {"Ca": 1.75, "C₂H₅O₇P₂": -2.63, "H₂O, on average": -0.02}, "the_ligands'_movable_protons_are_on": {"phosphoryl O": 1, "alcohol O": 1}, "most_positive_proton": {"on": "O", "ωB97M-V_charge_e": 0.426, "B3LYP-D4_bond_length_Å": 0.97}, "ωB97M-V_levels_eV": {"highest filled": -9.357, "lowest empty": 0.541}, "ωB97M-V_dipole_D": 25.85, "ωB97M-V_SMD_solvation_energy_kJ_per_mol": -563.2, "B3LYP-D4_zero_point_energy_kJ_per_mol": 629.2, "symmetry_number": 0.5, "searched": {"relaxations by the learned potential": 308, "constitutions ranked by DFT": 32, "forms that DFT began to relax": 9}, "other_forms": [{"form": "[Ca(C₂H₅O₇P₂)(H₂O)₄]⁻", "spin": "singlet", "shape": "octahedral", "donors": {"phosphoryl O of C₂H₅O₇P₂": 2, "H₂O": 4}, "the_ligands'_movable_protons_are_on": {"phosphoryl O": 1, "alcohol O": 1}, "free_energy_above_it_with_no_outer_waters_kJ_per_mol": {"ωB97M-V": -21.8, "PBE0-D3(BJ)": -23.1, "r²SCAN-D4": -15.0, "LC-ωPBE-D3(BJ)": -30.7}}, {"form": "[Ca(C₂H₅O₇P₂)(H₂O)₅]⁻", "spin": "singlet", "shape": "pentagonal bipyramidal", "donors": {"phosphoryl O of C₂H₅O₇P₂": 2, "H₂O": 5}, "the_ligands'_movable_protons_are_on": {"alcohol O": 1, "phosphoryl O": 1}, "free_energy_above_it_with_no_outer_waters_kJ_per_mol": {"ωB97M-V": -4.5, "PBE0-D3(BJ)": -3.7, "r²SCAN-D4": -2.0, "LC-ωPBE-D3(BJ)": -6.5}}], "B3LYP-D4_harmonic_wavenumbers_cm⁻¹": "9i 26 43 48 53 63 79 84 92 104 109 116 126 130 144 146 153 165 171 185 191 195 197 205 218 222 231 240 248 261 266 268 273 282 288 291 303 322 326 327 350 362 380 389 399 406 431 448 467 474 511 519 524 534 550 556 631 777 799 816 858 910 937 963 991 1044 1052 1068 1076 1098 1143 1164 1319 1374 1436 1443 1567 1571 1580 1598 1611 1621 2945 3036 3117 3140 3160 3175 3607 3762 3766 3768 3774 3820 3820 3823 3843 3846 3854", "B3LYP-D4_atoms_Å": "Ca 0.000 0.000 0.000; O -1.567 2.577 -2.552; P -0.285 3.354 -2.695; O 0.990 2.598 -2.970; O -0.550 4.360 -3.949; C -0.086 4.473 -1.247; C -1.198 5.530 -1.219; O 1.194 5.126 -1.399; P -0.034 3.544 0.386; O 0.627 2.181 0.140; O -1.473 3.384 0.882; O 0.825 4.468 1.245; H -2.195 5.068 -1.243; H -1.102 6.202 -2.084; H -1.121 6.135 -0.302; O 1.477 0.200 -1.945; O -2.101 0.853 0.982; O 0.209 -0.139 2.461; O -1.530 0.007 -1.913; O -1.029 -2.206 0.146; O 1.952 -1.398 0.452; H 0.250 4.824 -4.248; H 1.509 5.281 -0.487; H 1.303 1.089 -2.366; H 1.406 -0.444 -2.664; H -2.894 0.712 0.446; H -1.938 1.850 0.960; H 1.040 0.111 2.895; H -0.476 0.372 2.920; H -2.445 -0.259 -1.743; H -1.585 0.961 -2.207; H -1.982 -2.330 0.011; H -0.789 -2.836 0.843; H 2.797 -1.247 0.000; H 2.183 -1.759 1.321", "forms_compared_with_outer_waters": {"about": "Each is from its own search, and as DFT left it. Their free energies are by ωB97M-V and the learned potential's vibrations, and are unsure by about 10 kJ/mol. ", "forms": [{"form": "[Ca(C₂H₅O₇P₂)(H₂O)₆]⁻", "spin": "singlet", "shape": "pentagonal bipyramidal", "donors": {"phosphoryl O of C₂H₅O₇P₂": 1, "H₂O": 6}, "the_ligands'_movable_protons_are_on": {"phosphoryl O": 1, "alcohol O": 1}, "free_energy_kJ_per_mol": 0}, {"form": "[Ca(C₂H₅O₇P₂)(H₂O)₇]⁻", "spin": "singlet", "shape": "square antiprismatic", "donors": {"phosphoryl O of C₂H₅O₇P₂": 1, "H₂O": 7}, "the_ligands'_movable_protons_are_on": {"phosphoryl O": 1, "alcohol O": 1}, "free_energy_kJ_per_mol": 4}, {"form": "[Ca(C₂H₅O₇P₂)(H₂O)₄]⁻", "spin": "singlet", "shape": "octahedral", "donors": {"phosphoryl O of C₂H₅O₇P₂": 2, "H₂O": 4}, "the_ligands'_movable_protons_are_on": {"phosphoryl O": 1, "alcohol O": 1}, "free_energy_kJ_per_mol": 5}]}, "its_clusters_with_outer_waters": [{"hydrogen_bonds_given_to_the_outer_waters": 10, "hydrogen_bonds_taken_from_them": 9, "ωB97M-V_charge_on_them_e": -0.08, "B3LYP-D4_bonds_to_the_centre_Å": {"phosphoryl O of C₂H₅O₇P₂": [2.285], "H₂O": [2.422, 2.468, 2.488, 2.503, 2.504, 2.506]}, "ωB97M-V_chemical_potential_less_that_with_no_outer_waters_kJ_per_mol": -46.3}], "the_first_cluster's_B3LYP-D4_atoms_Å": "Ca 0.000 0.000 0.000; O -1.452 2.713 -2.958; P -0.060 3.287 -3.052; O 1.055 2.274 -3.212; O -0.047 4.275 -4.313; C 0.267 4.400 -1.611; C -0.679 5.608 -1.631; O 1.627 4.852 -1.770; P 0.181 3.538 0.045; O 0.793 2.139 -0.117; O -1.272 3.489 0.509; O 1.067 4.426 0.929; H -1.732 5.303 -1.649; H -0.475 6.222 -2.520; H -0.514 6.230 -0.738; O 1.149 -0.226 -2.216; O -2.009 1.017 1.091; O 0.270 -0.332 2.468; O -1.651 0.242 -1.818; O -0.826 -2.275 -0.087; O 2.249 -0.913 0.546; H 0.866 4.589 -4.592; H 1.938 5.100 -0.880; H 1.052 0.666 -2.644; H 2.116 -0.368 -2.163; H -2.851 0.870 0.606; H -1.789 1.981 0.928; H 1.103 0.097 2.770; H -0.447 -0.014 3.062; H -2.579 0.237 -1.513; H -1.559 1.115 -2.275; H -0.561 -2.634 -0.967; H -0.338 -2.792 0.590; H 2.929 -0.853 -0.158; H 2.620 -0.417 1.307; O -4.151 0.851 -0.643; H -5.097 0.704 -0.499; H -4.035 1.817 -0.862; O -3.413 3.377 -1.190; H -2.733 3.493 -0.483; H -2.828 3.194 -1.963; O 3.860 -0.357 -1.601; H 3.879 0.599 -1.328; H 4.750 -0.591 -1.900; O 0.163 6.685 2.068; H 0.477 5.837 1.652; H 0.181 6.514 3.020; O 0.771 -3.053 2.112; H 0.542 -2.142 2.409; H 1.590 -2.899 1.611; O 3.558 3.083 -3.500; H 2.627 2.726 -3.430; H 4.055 2.417 -3.998; O 2.779 0.722 2.756; H 2.962 1.659 2.467; H 3.376 0.549 3.499; O 3.312 3.215 1.823; H 2.466 3.679 1.581; H 3.645 2.929 0.947; O -1.959 0.675 3.760; H -2.156 0.829 2.800; H -2.584 -0.009 4.043; O 2.398 5.088 -5.003; H 2.577 4.958 -5.946; H 2.953 4.416 -4.537; O 3.480 2.175 -0.784; H 3.591 2.655 -1.630; H 2.501 2.151 -0.624; O -0.013 -2.691 -2.701; H 0.707 -3.319 -2.861; H 0.421 -1.805 -2.677"}], "run_times": ["a search by a learned potential (OrbMol-v2, with a cheap continuum), with single points and forces by B3LYP-D4 in C-PCM water in PySCF, 2 runs (38 to 39 atoms): 1,451 to 1,548 s each on 16 vCPUs (AMD EPYC).", "relaxation of the likeliest forms by B3LYP-D4 in C-PCM water, in PySCF, 3 runs (36 to 39 atoms): 476 to 3,887 s each on 16 vCPUs (AMD EPYC).", "a search by a learned potential (OrbMol-v2, with a cheap continuum), with single points by B3LYP-D4 in C-PCM water in PySCF (3 atoms): 18 s on 8 vCPUs (AMD EPYC).", "relaxation of the likeliest forms by B3LYP-D4 in C-PCM water, in PySCF (3 atoms): 17 s on 4 vCPUs (AMD EPYC).", "vibrations by B3LYP-D4 in C-PCM water, in PySCF (3 atoms): 5 s on 4 vCPUs (AMD EPYC).", "def2-TZVPD single points in PySCF, in four functionals in SMD water, and in ωB97M-V also in C-PCM and a vacuum (3 atoms): 11 s on 4 vCPUs (AMD EPYC).", "def2-TZVPD single points in PySCF, in four functionals in SMD water, and in ωB97M-V also in C-PCM and a vacuum, 4 runs (29 to 33 atoms): 1,186 to 1,633 s each on 8 vCPUs (AMD EPYC, Intel Xeon).", "def2-TZVPD single points in PySCF, in four functionals in SMD water, and in ωB97M-V also in C-PCM and a vacuum, 5 runs (35 to 39 atoms): 876 to 1,155 s each on 16 vCPUs (AMD EPYC, Intel Xeon).", "vibrations by B3LYP-D4 in C-PCM water, in PySCF, 9 runs (29 to 36 atoms): 744 to 1,795 s each on 32 vCPUs (AMD EPYC, Intel Xeon).", "a search of outer waters by a learned potential (OrbMol-v2, with a cheap continuum), 5 runs (65 to 74 atoms): 1,311 to 1,932 s each on 32 vCPUs (AMD EPYC).", "relaxation with outer waters by B3LYP-D4 in C-PCM water, in PySCF, 5 runs (65 to 74 atoms): 1,442 to 3,460 s each on 32 vCPUs (AMD EPYC, Intel Xeon).", "def2-TZVPD single points in PySCF, in three functionals in SMD water, 4 runs (69 to 74 atoms): 1,155 to 1,352 s each on 60 vCPUs (AMD EPYC, Intel Xeon).", "vibrations with outer waters by B3LYP-D4 in C-PCM water, in PySCF, 11 runs (69 to 71 atoms): 3,272 to 7,149 s each on 32 vCPUs (AMD EPYC, Intel Xeon).", "a search for forms with more bound waters by a learned potential (OrbMol-v2, with a cheap continuum), with single points by B3LYP-D4 in C-PCM water in PySCF (38 atoms): 138 s on 16 vCPUs (AMD EPYC).", "def2-TZVPD single points in PySCF, in three functionals in SMD water (65 atoms): 2,095 s on 32 vCPUs (Intel Xeon)."]}